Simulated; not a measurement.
{"formula": "Zn2OF2", "space_group": "Ibam", "property": "band gap under pressure", "method": {"name": "r²SCAN, from cells of slightly less and more volume with the shape and atoms relaxed, at 0 K", "program": "dft", "known_error": "In our tests of r²SCAN on nine mostly stiff crystals without moments, the gap's dE/d ln V was on average 1.0 eV from the measured one and its dE/dP 7 meV per GPa, though a soft crystal's error per GPa can be many times that."}, "notes": ["The remaining notes are on the crystal's structure and ground state.", "The gap of an oxide of Zn, Cd, In or tetravalent Sn in r²SCAN is often half the real one."], "caution": "Some of these results are doubtful; see the notes after them.", "structure": {"cell": {"a": 5.126, "b": 8.103, "c": 5.673}, "sites": [["Zn", "8j", 0.2057, 0.104, 0], ["O", "4a", 0, 0, 0.25], ["F", "8j", 0.0707, 0.3395, 0]], "relaxed_in": "r²SCAN", "starting_structure": "a calculated one from the Open Quantum Materials Database"}, "values": {"gap_slope_with_pressure_meV_per_GPa": -7.6, "gap_slope_with_log_volume_eV": 0.62, "least_direct_gap_slope_with_log_volume_eV": 0.62, "hydrostatic_bulk_modulus_GPa": 82.1}, "ground_state": {"method": "r²SCAN", "program": "dft", "energy_above_hull_meV_per_atom": 85, "band_gap_eV": 2.1, "magnetic_order": "none"}, "notes_on_the_results": {"notes": ["With 2% less and more volume (steps of 0.02 in ln V), and the shape and atoms relaxed, the pressure changes by +1.78 and −1.50 GPa, which is a bulk modulus of 82.1 GPa. Each 1% of volume changes a by 0.11%, b by 0.55% and c by 0.35%.", "The r²SCAN gap changes by −11 meV when squeezed and by +14 meV when stretched, so dE/d ln V is 0.62 eV and dE/dP is −7.6 meV per GPa.", "The gap stays direct, so the least direct gap has nearly the same slope.", "A small strain leads to a lower energy, so the structure may be unstable, and these results are for it with its symmetry kept.", "A slope of under 1 eV in the volume is within the method's error, so even its sign is unsure."]}, "run_times": {"this_property": ["r²SCAN relaxation in a fixed cell, 8 runs (10 atoms, 384 k-points): from 6 s (2 steps) to 11 s (4 steps) on 16 vCPUs (AMD EPYC), summing to 70 s.", "r²SCAN single point with band energies, 3 runs (10 atoms, 72 k-points): from 8 s to 9 s (both of those: bands at 45 k-points) on 4 vCPUs (AMD EPYC), summing to 26 s.", "Together these used 20 vCPU-minutes."]}}